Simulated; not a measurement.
{"series": "A molecule parts over two of the surface's atoms (the proton's relay: none; the surface: bare GaAs(110); the atoms to which its halves are drawn: Ga and As)", "what_changes": "the etchant", "about": "These values are gathered from the members' own records, and the series may have further members that aren't given here. A pair of members is compared in the methods that have both. The methods disagree on it if two put it in opposite orders, each by more than any stated margin, and it's otherwise too close to tell if one is within that margin. Signs are counted likewise. A percentage is null where the mean size is within the margin. Agreement between methods doesn't show that they're right.", "quantities": [{"quantity": "the adsorption energy, in eV", "methods_and_checks": ["Plane-wave PAW DFT on slabs in VASP 6.6.1, with no zero-point terms. A learned potential proposed the structures, r²SCAN+rVV10 converged them, and any other method is a single point on those. This sort of step hasn't been checked against measurements. Where 17 saddles from the same search were set against experiments, mostly for small molecules on silicon and metals, r²SCAN+rVV10's energy from the gas was off by 0.38 eV on average (70% of their mean size), and too low in 16. These checks, and any counts of repeated searches, are from calculations in our DFT code, another code. The quickest 26 of 28 steps that were searched afresh in both codes had the same sort of outcome, though in one a search found only a part of the path. Their r²SCAN+rVV10 barriers and other energies differed by a mean 0.018 eV (under 2%), and by at most 0.05 eV but for two reaction energies (0.13 and 0.28 eV), whose searches probably found different products. The other 2 weren't compared. RPBE has no dispersion term, so can put a state that dispersion binds, as it does a large adsorbed molecule, far too high. The methods' agreement is therefore also counted without it."], "members": [{"member": "HBr", "r²SCAN+rVV10": -0.39, "HSE06-D3(BJ)": -0.46, "rev-vdW-DF2": -0.34, "RPBE": 0.08}, {"member": "HCl", "note": "Its own record lists a doubt.", "r²SCAN+rVV10": -0.33, "HSE06-D3(BJ)": -0.36, "rev-vdW-DF2": -0.26, "RPBE": 0.1}, {"member": "HF", "r²SCAN+rVV10": -0.58, "HSE06-D3(BJ)": -0.49, "rev-vdW-DF2": -0.48, "RPBE": -0.22}], "agreement": {"margin": 0.03, "all methods but RPBE": {"on_each_member's_sign": {"agree": 3, "disagree": 0}, "on_each_pair's_order": {"agree": 2, "disagree": 0, "too_close_to_tell": 1}}, "all methods": {"on_each_member's_sign": {"agree": 1, "disagree": 2}, "on_each_pair's_order": {"agree": 1, "disagree": 0, "too_close_to_tell": 2}}, "HSE06-D3(BJ) against r²SCAN+rVV10": {"on_each_member's_sign": {"agree": 3, "disagree": 0}, "on_each_pair's_order": {"agree": 2, "disagree": 0, "too_close_to_tell": 1}, "mean_difference": -0.00333, "mean_absolute_difference_as_percent_of_the_mean_size": 14.6, "mean_absolute_difference_in_changes_between_members_as_percent_of_their_mean_size": 64.0}, "rev-vdW-DF2 against r²SCAN+rVV10": {"on_each_member's_sign": {"agree": 3, "disagree": 0}, "on_each_pair's_order": {"agree": 3, "disagree": 0}, "mean_difference": 0.0733, "mean_absolute_difference_as_percent_of_the_mean_size": 16.9, "mean_absolute_difference_in_changes_between_members_as_percent_of_their_mean_size": 20.0}, "RPBE against r²SCAN+rVV10": {"on_each_member's_sign": {"agree": 1, "disagree": 2}, "on_each_pair's_order": {"agree": 2, "disagree": 0, "too_close_to_tell": 1}, "mean_difference": 0.42, "mean_absolute_difference_as_percent_of_the_mean_size": 96.9, "mean_absolute_difference_in_changes_between_members_as_percent_of_their_mean_size": 44.0}}}, {"quantity": "the reaction energy, in eV", "methods_and_checks": ["Plane-wave PAW DFT on slabs in VASP 6.6.1, with no zero-point terms. A learned potential proposed the structures, r²SCAN+rVV10 converged them, and any other method is a single point on those. This sort of step hasn't been checked against measurements. Where 17 saddles from the same search were set against experiments, mostly for small molecules on silicon and metals, r²SCAN+rVV10's energy from the gas was off by 0.38 eV on average (70% of their mean size), and too low in 16. These checks, and any counts of repeated searches, are from calculations in our DFT code, another code. The quickest 26 of 28 steps that were searched afresh in both codes had the same sort of outcome, though in one a search found only a part of the path. Their r²SCAN+rVV10 barriers and other energies differed by a mean 0.018 eV (under 2%), and by at most 0.05 eV but for two reaction energies (0.13 and 0.28 eV), whose searches probably found different products. The other 2 weren't compared. RPBE has no dispersion term, so can put a state that dispersion binds, as it does a large adsorbed molecule, far too high. The methods' agreement is therefore also counted without it."], "members": [{"member": "HBr", "note": "Its path ends as Br (on 1 Ga) + H (on 1 As). It's to the lowest product found, which is at another bond or site than the path. The path's own is -1.24 eV in r²SCAN+rVV10.", "r²SCAN+rVV10": -1.45, "HSE06-D3(BJ)": -1.56, "rev-vdW-DF2": -1.3, "RPBE": -0.83}, {"member": "HCl", "note": "Its own record lists a doubt. Its path ends as Cl (on 1 Ga) + H (on 1 As).", "r²SCAN+rVV10": -1.3, "HSE06-D3(BJ)": -1.34, "rev-vdW-DF2": -1.15, "RPBE": -0.73}, {"member": "HF", "note": "Its path ends as F (on 1 Ga) + H (on 1 As). It's to the lowest product found, which is at another bond or site than the path. The path's own is -0.69 eV in r²SCAN+rVV10.", "r²SCAN+rVV10": -0.93, "HSE06-D3(BJ)": -0.82, "rev-vdW-DF2": -0.79, "RPBE": -0.51}], "agreement": {"margin": 0.03, "all methods but RPBE": {"on_each_member's_sign": {"agree": 3, "disagree": 0}, "on_each_pair's_order": {"agree": 3, "disagree": 0}}, "all methods": {"on_each_member's_sign": {"agree": 3, "disagree": 0}, "on_each_pair's_order": {"agree": 3, "disagree": 0}}, "HSE06-D3(BJ) against r²SCAN+rVV10": {"on_each_member's_sign": {"agree": 3, "disagree": 0}, "on_each_pair's_order": {"agree": 3, "disagree": 0}, "mean_difference": -0.0133, "mean_absolute_difference_as_percent_of_the_mean_size": 7.1, "mean_absolute_difference_in_changes_between_members_as_percent_of_their_mean_size": 42.3}, "rev-vdW-DF2 against r²SCAN+rVV10": {"on_each_member's_sign": {"agree": 3, "disagree": 0}, "on_each_pair's_order": {"agree": 3, "disagree": 0}, "mean_difference": 0.147, "mean_absolute_difference_as_percent_of_the_mean_size": 12.0, "mean_absolute_difference_in_changes_between_members_as_percent_of_their_mean_size": 1.9}, "RPBE against r²SCAN+rVV10": {"on_each_member's_sign": {"agree": 3, "disagree": 0}, "on_each_pair's_order": {"agree": 3, "disagree": 0}, "mean_difference": 0.537, "mean_absolute_difference_as_percent_of_the_mean_size": 43.8, "mean_absolute_difference_in_changes_between_members_as_percent_of_their_mean_size": 38.5}}}]}